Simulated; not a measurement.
{"material": "ScPdGe", "space_group": "P-62m (189)", "method": "Plane-wave PAW DFT in our DFT code, on a perfect, fully ordered crystal, which may really be disordered, or stable only at another pressure or temperature. The main method, r²SCAN, relaxed it at 0 K within its space group, and searched its primitive cell for a lower electronic or magnetic state. Its Fermi surface is in r²SCAN, PBEsol, LAK (the meta-GGA of Lebeda, Aschebrock and Kümmel), HSE06 and r²SCAN with spin–orbit coupling, all from that structure and any moments, with no further search. Spin–orbit coupling is left out unless it's named. The interpolated bands were cut into sheets at a row of energies, for a thermal mean at 295 K, and Chambers's formula was summed over the electrons' semiclassical orbits on them, without magnetic breakdown. Except in any section on phonons, the scattering isn't calculated. Every state is assumed to have either the same mean free path λ or the same relaxation time, whose size then cancels from the weak-field Hall coefficient. In r²SCAN with spin–orbit coupling the sheets are the program's coarser ones, since the run with the usual ones failed. The Hall tensors for assumed scattering in r²SCAN with spin–orbit coupling, at 295 K, and any bands' parts of them, come instead from further runs, in which our own code summed the weak-field limit of Chambers's formula over the sheets' triangles, with no orbits. Those sheets were cut at the usual accuracy.", "definitions": "The Hall tensor R is that of E = (R B) × J, and is negative for electrons. Its mean is a third of its trace. The Hall density is 1/|eR|, from that mean, and counts the carriers only for a single round pocket. ρλ is the resistivity times an equal path, and its mean is that of the mean conductivity. The Hall mobility is the size of the mean R over the mean resistivity, so in an anisotropic metal it mixes directions. It's left out where the anisotropy is extreme, or puts it above the mobility for every choice of axes. The ballistic conductance is per area of the named plane. x lies along a, y in the plane of a and b, and z at right angles to both.", "tests": "Our tests, as shares of a Hall tensor's largest component (or of 0.5e-10 m³/C, if that is more), for assumed scattering: in the main method, finer meshes and sheets moved about 4,000 metals' tensors at 0 K by a median 0.3%, about one in 100 by over 10%, and the worst by 56%. Our own sum over the triangles stands in for the orbits where the usual sheets failed, where ρλ differs over tenfold between directions, or where the tensors at 0 and 295 K lie very far apart. In PBEsol, VASP with BoltzTraP2 repeated 131 cells of up to 8 atoms within a median 2.5% for equal paths and 5% for equal times, though a tenth were over about 20% off, and the worst 73%. The finer settings moved the mean transverse magnetoresistance at 100 T nm by a median 0.3% of itself and up to 20%, where it's over 0.001%. HSE06's k-mesh is twice as coarse as the others', and neither it nor the phonons' meshes were tested.", "lab_check": "Our Hall coefficients missed their lab check, which was fixed beforehand for equal paths. In 15 nonmagnetic compounds at room temperature, two of them silicides and none an aluminide, the main method's differed from the measured ones by a median 59%, with one sign wrong, and 5 of 14 elements' signs were wrong too. For equal times the compounds' differed by 57%, with no sign wrong. With the phonons' own scattering they differed by 39%, with no sign wrong, in the 14 that gave a value. Most of the measurements are of films or were read off figures, and three doubtful ones were left out. Other studies of three of our worst misses, which we looked for only afterwards, differ from those used by up to tenfold and lie nearer to ours, so these figures may overstate our errors up to twofold.", "series": ["Crystals in P-62m with 1+2 Ge, 3 Sc and 3 X in the primitive cell: Hall coefficients"], "doubts": ["Some of these results are doubtful; see the notes after them."], "with_the_phonons'_scattering": "Its phonons weren't calculated, so its stability is unchecked too.", "Hall_coefficient_at_295_K_for_assumed_scattering_1e-10_m3_C": {"r²SCAN": {"equal_mean_free_paths": {"field along a": 0.572, "field along c": 0.405, "mean": 0.516}, "equal_relaxation_times": {"field along a": 1.46, "field along c": 0.386, "mean": 1.1}}, "PBEsol": {"equal_mean_free_paths": {"field along a": 1.05, "field along c": -0.414, "mean": 0.561}, "equal_relaxation_times": {"field along a": 1.82, "field along c": 0.352, "mean": 1.33}}, "LAK": {"equal_mean_free_paths": {"field along a": 0.528, "field along c": 0.137, "mean": 0.398}, "equal_relaxation_times": {"field along a": 1.42, "field along c": 0.635, "mean": 1.16}}, "HSE06": {"equal_mean_free_paths": {"field along a": 0.19, "field along c": 1.31, "mean": 0.562}, "equal_relaxation_times": {"field along a": 1.2, "field along c": 1.72, "mean": 1.37}}, "r²SCAN with spin–orbit coupling": {"equal_mean_free_paths": {"field along a": 0.585, "field along c": 0.365, "mean": 0.511}, "equal_relaxation_times": {"field along a": 1.46, "field along c": 1.1, "mean": 1.34}}}, "its_mean_for_equal_paths": {"sign": "All 5 methods with a value have it positive, though they share that assumption.", "range_across_methods_1e-10_m3_C": 0.164, "as_percent_of_their_mean_size": 32.0}, "from_that_mean": {"r²SCAN": {"sign": "as of holes", "Hall_density_1e22_per_cm3": 12.1, "Hall_density_per_atom": 2.07, "Hall_mobility_for_each_nm_of_path_cm2_V_s": 0.353}, "PBEsol": {"sign": "as of holes", "Hall_density_1e22_per_cm3": 11.1, "Hall_density_per_atom": 1.9, "Hall_mobility_for_each_nm_of_path_cm2_V_s": 0.383}, "LAK": {"sign": "as of holes", "Hall_density_1e22_per_cm3": 15.7, "Hall_density_per_atom": 2.68, "Hall_mobility_for_each_nm_of_path_cm2_V_s": 0.275}, "HSE06": {"sign": "as of holes", "Hall_density_1e22_per_cm3": 11.1, "Hall_density_per_atom": 1.9, "Hall_mobility_for_each_nm_of_path_cm2_V_s": 0.392}, "r²SCAN with spin–orbit coupling": {"sign": "as of holes", "Hall_density_1e22_per_cm3": 12.2, "Hall_density_per_atom": 2.09, "Hall_mobility_for_each_nm_of_path_cm2_V_s": 0.345}}, "by_band_in_r²SCAN_for_equal_paths": {"about": "The bands near the Fermi level, upwards in energy, but for those with next to no part. Two that a screw axis sticks together on a face of the zone count as one.", "bands": [{"percent_of_the_conductivity": 7.9, "part_of_the_mean_Hall_coefficient_1e-10_m3_C": 1.22}, {"percent_of_the_conductivity": 38.4, "part_of_the_mean_Hall_coefficient_1e-10_m3_C": 0.157}, {"percent_of_the_conductivity": 25.6, "part_of_the_mean_Hall_coefficient_1e-10_m3_C": -0.331}, {"percent_of_the_conductivity": 28.1, "part_of_the_mean_Hall_coefficient_1e-10_m3_C": -0.533}]}, "magnetoresistance": {"about": "The rise of the resistivity in a field, in % and to no finer than 0.001, for equal paths. It depends only on the field times the path. A mean is over fields and currents along x, y and z. These values have no lab check.", "transverse_mean": {"r²SCAN": {"100 T nm": 1.9, "1000 T nm": 46.0}, "PBEsol": {"100 T nm": 1.9, "1000 T nm": 45.0}, "LAK": {"100 T nm": 1.9, "1000 T nm": 45.0}, "HSE06": {"100 T nm": 1.9, "1000 T nm": 45.0}, "r²SCAN with spin–orbit coupling": {"100 T nm": 1.8, "1000 T nm": 45.0}}, "longitudinal_mean": {"r²SCAN": {"100 T nm": 1.1, "1000 T nm": 20.0}, "PBEsol": {"100 T nm": 1.0, "1000 T nm": 19.0}, "LAK": {"100 T nm": 1.0, "1000 T nm": 20.0}, "HSE06": {"100 T nm": 1.0, "1000 T nm": 20.0}, "r²SCAN with spin–orbit coupling": {"100 T nm": 0.94, "1000 T nm": 19.0}}, "in_r²SCAN_at_100_T_nm": {"field along x": {"current along x": 1.5, "current along y": 3.2, "current along z": 1.1}, "field along y": {"current along x": 3.2, "current along y": 1.4, "current along z": 1.1}, "field along z": {"current along x": 1.5, "current along y": 1.5, "current along z": 0.3}}}, "Fermi_surface": {"r²SCAN": {"rho_lambda_1e-16_ohm_m2": {"along a": 18.4, "along c": 10.4, "mean": 14.6}, "mean_speed_1e5_m_s": 4.17, "ballistic_conductance_1e15_S_m2": {"(0001)": 0.595, "(10-10)": 0.419, "(11-20)": 0.42, "(10-11)": 0.585}}, "PBEsol": {"rho_lambda_1e-16_ohm_m2": {"along a": 18.5, "along c": 10.4, "mean": 14.6}, "mean_speed_1e5_m_s": 3.94, "ballistic_conductance_1e15_S_m2": {"(0001)": 0.591, "(10-10)": 0.415, "(11-20)": 0.417, "(10-11)": 0.586}}, "LAK": {"rho_lambda_1e-16_ohm_m2": {"along a": 18.2, "along c": 10.2, "mean": 14.4}, "mean_speed_1e5_m_s": 4.28, "ballistic_conductance_1e15_S_m2": {"(0001)": 0.601, "(10-10)": 0.42, "(11-20)": 0.422, "(10-11)": 0.595}}, "HSE06": {"rho_lambda_1e-16_ohm_m2": {"along a": 17.8, "along c": 10.3, "mean": 14.3}, "mean_speed_1e5_m_s": 5.16, "ballistic_conductance_1e15_S_m2": {"(0001)": 0.599, "(10-10)": 0.427, "(11-20)": 0.428, "(10-11)": 0.594}}, "r²SCAN with spin–orbit coupling": {"rho_lambda_1e-16_ohm_m2": {"along a": 18.9, "along c": 10.4, "mean": 14.8}, "mean_speed_1e5_m_s": 4.13, "ballistic_conductance_1e15_S_m2": {"(0001)": 0.593, "(10-10)": 0.408, "(11-20)": 0.409, "(10-11)": 0.58}}}, "at_0_K": {"Hall_coefficient_1e-10_m3_C": {"r²SCAN": {"equal_mean_free_paths": {"field along a": 0.519, "field along c": 0.425, "mean": 0.488}, "equal_relaxation_times": {"field along a": 1.53, "field along c": 0.34, "mean": 1.14}}}, "largest_change_of_a_component_with_finer_meshes_and_sheets_in_r²SCAN": {"equal_mean_free_paths": {"1e-10_m3_C": 0.008, "percent_of_the_largest_component": 1.6}, "equal_relaxation_times": {"1e-10_m3_C": 0.005, "percent_of_the_largest_component": 0.3}}}, "copper_calculated_likewise": {"Hall_coefficient_at_295_K_1e-10_m3_C": {"with_the_phonons'_scattering": {"r²SCAN": -0.399, "PBEsol": -0.389, "RPBE": -0.477}, "equal_mean_free_paths": {"r²SCAN": -0.357, "PBEsol": -0.358, "LAK": -0.35, "HSE06": -0.375}, "equal_relaxation_times": {"r²SCAN": -0.452, "PBEsol": -0.453, "LAK": -0.444, "HSE06": -0.472}}, "transverse_magnetoresistance_at_100_T_nm_percent": {"r²SCAN": 0.027, "PBEsol": 0.027, "LAK": 0.027, "HSE06": 0.028}}, "structure_in_r²SCAN": {"conventional_cell": {"lengths_A": [6.7143, 6.7143, 3.9404], "angles_deg": [90.0, 90.0, 120.0]}, "primitive_vectors_A": [[6.7143, 0.0, 0.0], [-3.3571, 5.8147, 0.0], [0.0, 0.0, 3.9404]], "fractional_sites": [["Sc", 0.423, 0.0, 0.0], ["Sc", 0.0, 0.423, 0.0], ["Sc", 0.577, 0.577, 0.0], ["Pd", 0.7514, 0.0, 0.5], ["Pd", 0.0, 0.7514, 0.5], ["Pd", 0.2486, 0.2486, 0.5], ["Ge", 0.0, 0.0, 0.0], ["Ge", 0.3333, 0.6667, 0.5], ["Ge", 0.6667, 0.3333, 0.5]]}, "notes_on_the_results": {"doubts": ["In HSE06 the program warned of a possible lower state, with a gap or unpaired spins, though true metals can get that warning too. None was searched for.", "In r²SCAN its bands' parts of the mean Hall coefficient for equal paths nearly cancel, so unequal scattering could change even its sign.", "In r²SCAN with spin–orbit coupling the Hall tensor's terms change sharply with energy, which our row of energies may not resolve, so at 295 K it may be 10% off or more."]}, "run_times": ["r²SCAN relaxation of the crystal, with a search for lower electronic states, in our DFT code (9 atoms): 82 s on 32 vCPUs (AMD EPYC).", "r²SCAN Fermi sheets at 295 K, with their orbits in a magnetic field, in our DFT code (9 atoms): 505 s on 16 vCPUs (Intel Xeon).", "r²SCAN Fermi sheets at 0 K, with their orbits in a magnetic field, in our DFT code, 2 runs (9 atoms): 26 to 50 s each on 16 vCPUs (AMD EPYC).", "PBEsol Fermi sheets at 295 K, with their orbits in a magnetic field, in our DFT code (9 atoms): 202 s on 16 vCPUs (AMD EPYC).", "LAK Fermi sheets at 295 K, with their orbits in a magnetic field, in our DFT code (9 atoms): 283 s on 16 vCPUs (Intel Xeon).", "HSE06 Fermi sheets at 295 K, with their orbits in a magnetic field, in our DFT code (9 atoms): 189 s on 16 vCPUs (AMD EPYC).", "r²SCAN with spin–orbit coupling Fermi sheets at 295 K, with their orbits in a magnetic field, in our DFT code, in which at least one calculation stopped for want of memory: 140 s on 16 vCPUs (AMD EPYC).", "r²SCAN with spin–orbit coupling Fermi sheets at 295 K, with their orbits in a magnetic field, in our DFT code (9 atoms): 217 s on 16 vCPUs (Intel Xeon).", "r²SCAN with spin–orbit coupling Fermi sheets at 295 K, for the sum over their triangles, in our DFT code (9 atoms): 521 s on 16 vCPUs (AMD EPYC)."]}